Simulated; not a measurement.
{"material": "amorphous Si₀.₇Ca₀.₃O₁.₇ on 4H-SiC", "family": "amorphous insulators on GaN and silicon carbide", "design": {"channel": "4H-SiC", "host": "Si", "guest": "Ca", "share": 0.3, "nitrogen": 0}, "what": "one periodic stack of amorphous Si₀.₇Ca₀.₃O₁.₇ and 4H-SiC(0001), with two interfaces", "formula": "Ca12C120H24O80Si148", "method": "Quenched from the melt with the learned potential PET-MAD, and partly relaxed in r²SCAN with the channel's inner planes held. The barriers use this stack's line-up, HSE06 edges for the channel, and dielectric-dependent PBE0 edges for the vibrating glass. The channel is two mirrored halves, whose backs are capped with hydrogen and face each other across a gap.", "check_against_measurements": {"summary": "Barriers for holes were compared with 18 photoemission values from three groups, mostly of simple oxides on GaN. A change of insulator within one group's values was 0.63 eV off, against 1.03 eV for predicting no change, but among the metal oxides alone it was hardly better than predicting no change. Barriers for electrons failed the same check (1.6 eV off, no better than no change), and oxynitrides, the interface's own dipole and the other properties are unchecked.", "properties": {"barrier for holes": {"bar": "missed, with an error in a change of 0.63 eV, where 0.5 was allowed and predicting no change gives 1.03", "least_change_taken_as_resolved": "0.65 eV"}}, "failed": {"barrier for electrons": "an error in a change of 1.63 eV, against a bar of 0.50 and 1.60 for predicting no change"}}, "known_limit": "Against 12 measured cases on GaN and SiC, ten of this method's conduction edges were within about 0.8 eV, as often high as low. MgO's was about 3 eV too low, and that of an oxide of Al and Ti 1.5 eV too high. So a change in the barrier for electrons between insulators was no better than predicting none.", "caveats": ["By our own rule, a cell is partly crystallised if its cations' strongest Bragg peak is over half a perfect crystal's. Glassy ones have 0.15 to 0.4 of it, and some lie between.", "The hybrid's gaps of these glasses can miss those of real films by about 2 eV either way. Silica's is 9.9 eV against a measured 8.9 (Afanas'ev and Stesmans, 2000), and MgO's barriers on GaN are 2.3 eV for holes and 0.1 for electrons, against a measured 1.2 and 2.8 (Supardan and colleagues, 2019)."], "against_photoemission": "This very pair wasn't compared. In the check's SiO₂ on 4H-SiC, the insulator's conduction edge over the channel's valence edge is 0.13 eV above one group's measured value, and the barrier for holes is 0.88 eV above one group's measured value. This design may miss by another amount.", "quench_ps": 13.8, "partly_crystallised": false, "strongest_bragg_peak_of_the_cations": 0.214, "barriers_ev": {"electrons": 2.076, "holes": 3.011}, "r2scan_gap_at_one_k_point_ev": 1.711, "largest_force_left_ev_angstrom": 0.069, "structure_from_learned_potential": {"lattice_angstrom": [[9.228, 5.328, 0.0], [-9.228, 5.328, 0.0], [0.0, 0.0, 47.752]], "sites_fractional": [["Si", 0.0015, 0.4992, 0.5718], ["Si", 0.1683, 0.8349, 0.5739], ["Si", 0.0024, 0.9989, 0.5733], ["Si", 0.1716, 0.3398, 0.5722], ["Si", 0.3381, 0.6698, 0.5714], ["Si", 0.3321, 0.1647, 0.5741], ["Si", 0.5004, 0.5014, 0.5737], ["Si", 0.6683, 0.8351, 0.5736], ["Si", 0.5025, 0.0009, 0.5727], ["Si", 0.6732, 0.3364, 0.5743], ["Si", 0.8381, 0.6632, 0.5747], ["Si", 0.832, 0.1639, 0.5742], ["C", 0.1688, 0.6685, 0.5608], ["C", 0.3352, 0.0002, 0.5606], ["C", 0.1681, 0.1689, 0.5607], ["C", 0.3379, 0.5027, 0.5586], ["C", 0.5036, 0.8357, 0.5594], ["C", 0.5019, 0.3332, 0.5625], ["C", 0.6706, 0.6673, 0.5624], ["C", 0.836, 0.0002, 0.5608], ["C", 0.6689, 0.1687, 0.5605], ["C", 0.8353, 0.5001, 0.5593], ["C", 0.0006, 0.8313, 0.5605], ["C", 0.9994, 0.3304, 0.5608], ["Si", 0.1668, 0.6675, 0.5209], ["Si", 0.3335, 1.0, 0.5211], ["Si", 0.1669, 0.167, 0.5211], ["Si", 0.3344, 0.5003, 0.5201], ["Si", 0.5008, 0.8338, 0.5205], ["Si", 0.5001, 0.3331, 0.5217], ["Si", 0.6675, 0.6669, 0.5217], ["Si", 0.8339, 0.0001, 0.5212], ["Si", 0.6672, 0.1674, 0.5211], ["Si", 0.8334, 0.5001, 0.5206], ["Si", 0.9997, 0.8324, 0.5212], ["Si", 0.9992, 0.3321, 0.521], ["C", 0.1667, 0.5, 0.5081], ["C", 0.3333, 0.8333, 0.5081], ["C", 0.1667, 1.0, 0.5081], ["C", 0.3333, 0.3333, 0.5081], ["C", 0.5, 0.6667, 0.5081], ["C", 0.5, 0.1667, 0.5081], ["C", 0.6667, 0.5, 0.5081], ["C", 0.8333, 0.8333, 0.5081], ["C", 0.6667, 1.0, 0.5081], ["C", 0.8333, 0.3333, 0.5081], ["C", 0.0, 0.6667, 0.5081], ["C", 0.0, 0.1667, 0.5081], ["Si", 0.1667, 0.5, 0.4684], ["Si", 0.3333, 0.8333, 0.4684], ["Si", 0.1667, 1.0, 0.4684], ["Si", 0.3333, 0.3333, 0.4684], ["Si", 0.5, 0.6667, 0.4684], ["Si", 0.5, 0.1667, 0.4684], ["Si", 0.6667, 0.5, 0.4684], ["Si", 0.8333, 0.8333, 0.4684], ["Si", 0.6667, 1.0, 0.4684], ["Si", 0.8333, 0.3333, 0.4684], ["Si", 0.0, 0.6667, 0.4684], ["Si", 0.0, 0.1667, 0.4684], ["C", 0.1667, 0.6667, 0.4552], ["C", 0.3333, 0.0, 0.4552], ["C", 0.1667, 0.1667, 0.4552], ["C", 0.3333, 0.5, 0.4552], ["C", 0.5, 0.8333, 0.4552], ["C", 0.5, 0.3333, 0.4552], ["C", 0.6667, 0.6667, 0.4552], ["C", 0.8333, 0.0, 0.4552], ["C", 0.6667, 0.1667, 0.4552], ["C", 0.8333, 0.5, 0.4552], ["C", 0.0, 0.8333, 0.4552], ["C", 0.0, 0.3333, 0.4552], ["Si", 0.1667, 0.6667, 0.4157], ["Si", 0.3333, 0.0, 0.4157], ["Si", 0.1667, 0.1667, 0.4157], ["Si", 0.3333, 0.5, 0.4157], ["Si", 0.5, 0.8333, 0.4157], ["Si", 0.5, 0.3333, 0.4157], ["Si", 0.6667, 0.6667, 0.4157], ["Si", 0.8333, 0.0, 0.4157], ["Si", 0.6667, 0.1667, 0.4157], ["Si", 0.8333, 0.5, 0.4157], ["Si", 0.0, 0.8333, 0.4157], ["Si", 0.0, 0.3333, 0.4157], ["C", 1.0, 0.5, 0.4026], ["C", 0.1667, 0.8333, 0.4026], ["C", 0.0, 0.0, 0.4026], ["C", 0.1667, 0.3333, 0.4026], ["C", 0.3333, 0.6667, 0.4026], ["C", 0.3333, 0.1667, 0.4026], ["C", 0.5, 0.5, 0.4026], ["C", 0.6667, 0.8333, 0.4026], ["C", 0.5, 1.0, 0.4026], ["C", 0.6667, 0.3333, 0.4026], ["C", 0.8333, 0.6667, 0.4026], ["C", 0.8333, 0.1667, 0.4026], ["Si", 1.0, 0.5, 0.363], ["Si", 0.1667, 0.8333, 0.363], ["Si", 0.0, 0.0, 0.363], ["Si", 0.1667, 0.3333, 0.363], ["Si", 0.3333, 0.6667, 0.363], ["Si", 0.3333, 0.1667, 0.363], ["Si", 0.5, 0.5, 0.363], ["Si", 0.6667, 0.8333, 0.363], ["Si", 0.5, 1.0, 0.363], ["Si", 0.6667, 0.3333, 0.363], ["Si", 0.8333, 0.6667, 0.363], ["Si", 0.8333, 0.1667, 0.363], ["C", 0.1667, 0.6667, 0.3498], ["C", 0.3333, 0.0, 0.3498], ["C", 0.1667, 0.1667, 0.3498], ["C", 0.3333, 0.5, 0.3498], ["C", 0.5, 0.8333, 0.3498], ["C", 0.5, 0.3333, 0.3498], ["C", 0.6667, 0.6667, 0.3498], ["C", 0.8333, 0.0, 0.3498], ["C", 0.6667, 0.1667, 0.3498], ["C", 0.8333, 0.5, 0.3498], ["C", 0.0, 0.8333, 0.3498], ["C", 0.0, 0.3333, 0.3498], ["H", 0.1667, 0.6667, 0.3274], ["H", 0.3333, 0.0, 0.3274], ["H", 0.1667, 0.1667, 0.3274], ["H", 0.3333, 0.5, 0.3274], ["H", 0.5, 0.8333, 0.3274], ["H", 0.5, 0.3333, 0.3274], ["H", 0.6667, 0.6667, 0.3274], ["H", 0.8333, 0.0, 0.3274], ["H", 0.6667, 0.1667, 0.3274], ["H", 0.8333, 0.5, 0.3274], ["H", 0.0, 0.8333, 0.3274], ["H", 0.0, 0.3333, 0.3274], ["Si", 0.0066, 0.5071, 0.9967], ["Si", 0.1647, 0.8335, 0.9973], ["Si", 0.004, 0.0042, 0.0029], ["Si", 0.167, 0.3351, 0.0006], ["Si", 0.334, 0.6695, 0.9978], ["Si", 0.3343, 0.1702, 0.0032], ["Si", 0.4955, 0.4963, 0.9991], ["Si", 0.6625, 0.8435, 0.0001], ["Si", 0.4948, 0.0036, 0.9998], ["Si", 0.6694, 0.3418, 0.0004], ["Si", 0.8343, 0.6836, 0.9971], ["Si", 0.8358, 0.1725, 0.0009], ["C", 0.1684, 0.67, 0.0124], ["C", 0.33, 0.0015, 0.0133], ["C", 0.1684, 0.1715, 0.0151], ["C", 0.3331, 0.5007, 0.0126], ["C", 0.4973, 0.8386, 0.0132], ["C", 0.5017, 0.3362, 0.0144], ["C", 0.6625, 0.671, 0.0107], ["C", 0.8346, 0.0038, 0.0137], ["C", 0.6666, 0.1713, 0.0126], ["C", 0.8375, 0.5114, 0.0104], ["C", 0.9996, 0.8359, 0.0133], ["C", 0.0019, 0.3384, 0.0126], ["Si", 0.1669, 0.6672, 0.0516], ["Si", 0.3323, 0.9991, 0.0527], ["Si", 0.167, 0.1677, 0.0539], ["Si", 0.3331, 0.5002, 0.0523], ["Si", 0.4988, 0.8339, 0.0525], ["Si", 0.5004, 0.3339, 0.0534], ["Si", 0.666, 0.6673, 0.0518], ["Si", 0.8332, 0.0004, 0.0531], ["Si", 0.6664, 0.1673, 0.0525], ["Si", 0.8351, 0.5034, 0.0515], ["Si", 0.9997, 0.8324, 0.0526], ["Si", 0.0009, 0.3351, 0.0524], ["C", 0.1667, 0.5, 0.0658], ["C", 0.3333, 0.8333, 0.0658], ["C", 0.1667, 1.0, 0.0658], ["C", 0.3333, 0.3333, 0.0658], ["C", 0.5, 0.6667, 0.0658], ["C", 0.5, 0.1667, 0.0658], ["C", 0.6667, 0.5, 0.0658], ["C", 0.8333, 0.8333, 0.0658], ["C", 0.6667, 1.0, 0.0658], ["C", 0.8333, 0.3333, 0.0658], ["C", 0.0, 0.6667, 0.0658], ["C", 0.0, 0.1667, 0.0658], ["Si", 0.1667, 0.5, 0.1055], ["Si", 0.3333, 0.8333, 0.1055], ["Si", 0.1667, 1.0, 0.1055], ["Si", 0.3333, 0.3333, 0.1055], ["Si", 0.5, 0.6667, 0.1055], ["Si", 0.5, 0.1667, 0.1055], ["Si", 0.6667, 0.5, 0.1055], ["Si", 0.8333, 0.8333, 0.1055], ["Si", 0.6667, 1.0, 0.1055], ["Si", 0.8333, 0.3333, 0.1055], ["Si", 0.0, 0.6667, 0.1055], ["Si", 0.0, 0.1667, 0.1055], ["C", 0.1667, 0.6667, 0.1187], ["C", 0.3333, 0.0, 0.1187], ["C", 0.1667, 0.1667, 0.1187], ["C", 0.3333, 0.5, 0.1187], ["C", 0.5, 0.8333, 0.1187], ["C", 0.5, 0.3333, 0.1187], ["C", 0.6667, 0.6667, 0.1187], ["C", 0.8333, 0.0, 0.1187], ["C", 0.6667, 0.1667, 0.1187], ["C", 0.8333, 0.5, 0.1187], ["C", 0.0, 0.8333, 0.1187], ["C", 0.0, 0.3333, 0.1187], ["Si", 0.1667, 0.6667, 0.1582], ["Si", 0.3333, 0.0, 0.1582], ["Si", 0.1667, 0.1667, 0.1582], ["Si", 0.3333, 0.5, 0.1582], ["Si", 0.5, 0.8333, 0.1582], ["Si", 0.5, 0.3333, 0.1582], ["Si", 0.6667, 0.6667, 0.1582], ["Si", 0.8333, 0.0, 0.1582], ["Si", 0.6667, 0.1667, 0.1582], ["Si", 0.8333, 0.5, 0.1582], ["Si", 0.0, 0.8333, 0.1582], ["Si", 0.0, 0.3333, 0.1582], ["C", 1.0, 0.5, 0.1713], ["C", 0.1667, 0.8333, 0.1713], ["C", 0.0, 0.0, 0.1713], ["C", 0.1667, 0.3333, 0.1713], ["C", 0.3333, 0.6667, 0.1713], ["C", 0.3333, 0.1667, 0.1713], ["C", 0.5, 0.5, 0.1713], ["C", 0.6667, 0.8333, 0.1713], ["C", 0.5, 1.0, 0.1713], ["C", 0.6667, 0.3333, 0.1713], ["C", 0.8333, 0.6667, 0.1713], ["C", 0.8333, 0.1667, 0.1713], ["Si", 1.0, 0.5, 0.2109], ["Si", 0.1667, 0.8333, 0.2109], ["Si", 0.0, 0.0, 0.2109], ["Si", 0.1667, 0.3333, 0.2109], ["Si", 0.3333, 0.6667, 0.2109], ["Si", 0.3333, 0.1667, 0.2109], ["Si", 0.5, 0.5, 0.2109], ["Si", 0.6667, 0.8333, 0.2109], ["Si", 0.5, 1.0, 0.2109], ["Si", 0.6667, 0.3333, 0.2109], ["Si", 0.8333, 0.6667, 0.2109], ["Si", 0.8333, 0.1667, 0.2109], ["C", 0.1667, 0.6667, 0.2241], ["C", 0.3333, 0.0, 0.2241], ["C", 0.1667, 0.1667, 0.2241], ["C", 0.3333, 0.5, 0.2241], ["C", 0.5, 0.8333, 0.2241], ["C", 0.5, 0.3333, 0.2241], ["C", 0.6667, 0.6667, 0.2241], ["C", 0.8333, 0.0, 0.2241], ["C", 0.6667, 0.1667, 0.2241], ["C", 0.8333, 0.5, 0.2241], ["C", 0.0, 0.8333, 0.2241], ["C", 0.0, 0.3333, 0.2241], ["H", 0.1667, 0.6667, 0.2465], ["H", 0.3333, 0.0, 0.2465], ["H", 0.1667, 0.1667, 0.2465], ["H", 0.3333, 0.5, 0.2465], ["H", 0.5, 0.8333, 0.2465], ["H", 0.5, 0.3333, 0.2465], ["H", 0.6667, 0.6667, 0.2465], ["H", 0.8333, 0.0, 0.2465], ["H", 0.6667, 0.1667, 0.2465], ["H", 0.8333, 0.5, 0.2465], ["H", 0.0, 0.8333, 0.2465], ["H", 0.0, 0.3333, 0.2465], ["O", 0.6677, 0.8791, 0.9663], ["O", 0.637, 0.3951, 0.6825], ["O", 0.9273, 0.6031, 0.7793], ["Si", 0.4913, 0.2439, 0.6867], ["Ca", 0.4296, 0.6861, 0.7893], ["Si", 0.4988, 0.0532, 0.9331], ["O", 0.1326, 0.1474, 0.7003], ["O", 0.141, 0.3438, 0.7361], ["Si", 0.7326, 0.9834, 0.729], ["O", 0.9899, 0.493, 0.6059], ["O", 0.3787, 0.148, 0.7741], ["O", 0.4956, 0.111, 0.8323], ["Ca", 0.9199, 0.0957, 0.781], ["Ca", 0.5291, 0.3894, 0.7531], ["O", 0.6334, 0.5694, 0.8767], ["O", 0.3445, 0.6601, 0.965], ["O", 0.3462, 0.6635, 0.6054], ["Si", 0.8524, 0.2659, 0.8233], ["O", 0.1926, 0.5951, 0.7127], ["O", 0.327, 0.1857, 0.9676], ["O", 0.5585, 0.4424, 0.9187], ["O", 0.8316, 0.5119, 0.903], ["O", 0.4799, 0.5072, 0.6082], ["O", 0.652, 0.0615, 0.9252], ["Si", 0.3398, 0.5202, 0.6194], ["O", 0.9348, 0.3595, 0.7945], ["O", 0.9626, 0.8523, 0.9145], ["Ca", 0.2016, 0.505, 0.9341], ["Ca", 0.1515, 0.7668, 0.7788], ["Ca", 0.232, 0.0437, 0.7333], ["O", 0.7019, 0.3577, 0.6084], ["O", 0.0191, 0.9901, 0.6072], ["O", 0.1007, 0.3696, 0.8934], ["Si", 0.8287, 0.8263, 0.9357], ["O", 0.1667, 0.3071, 0.9651], ["O", 0.8342, 0.1684, 0.9667], ["Si", 0.5201, 0.34, 0.9485], ["Si", 0.5494, 0.9914, 0.6807], ["Ca", 0.8366, 0.3958, 0.6977], ["O", 0.2075, 0.5843, 0.7684], ["O", 0.6731, 0.7269, 0.9216], ["O", 0.0319, 0.0218, 0.9688], ["Si", 0.6772, 0.4556, 0.8918], ["Si", 0.1895, 0.1619, 0.6672], ["Ca", 0.5251, 0.5234, 0.6694], ["O", 0.4885, 0.1982, 0.9292], ["O", 0.7008, 0.8232, 0.7194], ["O", 0.5069, 0.1118, 0.6726], ["O", 0.8377, 0.7275, 0.9622], ["O", 0.4033, 0.5808, 0.901], ["O", 0.9785, 0.279, 0.8449], ["O", 0.6366, 0.9754, 0.654], ["O", 0.3678, 0.2632, 0.6688], ["Si", 0.2371, 0.1033, 0.7931], ["Si", 0.0394, 0.2239, 0.7122], ["O", 0.3262, 0.5213, 0.6519], ["O", 0.1923, 0.3818, 0.6055], ["Si", 0.3527, 0.9524, 0.8283], ["O", 0.1719, 0.1369, 0.9221], ["O", 0.8918, 0.4814, 0.6535], ["O", 0.0946, 0.02, 0.7735], ["O", 0.845, 0.6367, 0.6091], ["Si", 0.5544, 0.5922, 0.9044], ["Si", 0.2583, 0.8595, 0.8888], ["O", 0.7609, 0.1037, 0.8123], ["Si", 0.746, 0.0281, 0.9471], ["Si", 0.6586, 0.9943, 0.6209], ["Si", 0.8737, 0.4395, 0.7723], ["Ca", 0.0612, 0.3869, 0.6484], ["O", 0.3062, 0.1389, 0.6079], ["O", 0.2421, 0.2504, 0.8048], ["O", 0.3161, 0.8544, 0.8564], ["O", 0.0149, 0.0824, 0.8778], ["O", 0.6657, 0.8553, 0.6077], ["Si", 0.1627, 0.9953, 0.6213], ["Si", 0.1693, 0.1602, 0.955], ["O", 0.9557, 0.4363, 0.7417], ["O", 0.4462, 0.744, 0.7364], ["O", 0.8068, 0.1398, 0.6088], ["O", 0.5935, 0.3026, 0.8752], ["O", 0.482, 0.0072, 0.9659], ["Si", 0.0749, 0.2541, 0.87], ["O", 0.7042, 0.3351, 0.7648], ["O", 0.9101, 0.0903, 0.7299], ["O", 0.1539, 0.8319, 0.9643], ["O", 0.5733, 0.6282, 0.7644], ["O", 0.8547, 0.9907, 0.9305], ["O", 0.1813, 0.958, 0.8838], ["O", 0.4913, 0.3545, 0.8293], ["O", 0.666, 0.0511, 0.7064], ["Si", 0.0779, 0.0075, 0.8993], ["O", 0.4864, 0.4592, 0.9652], ["O", 0.3813, 0.8709, 0.8027], ["O", 0.1683, 0.855, 0.6082], ["O", 0.4073, 0.8392, 0.6888], ["O", 0.1053, 0.2113, 0.6481], ["Ca", 0.2588, 0.5748, 0.8674], ["O", 0.0162, 0.5018, 0.9633], ["Si", 0.5815, 0.28, 0.842], ["Si", 0.1313, 0.4924, 0.7411], ["Ca", 0.0028, 0.6594, 0.9331], ["O", 0.5083, 0.5428, 0.7134], ["O", 0.2645, 0.8525, 0.7347], ["Si", 0.3418, 0.3685, 0.8295], ["O", 0.6896, 0.991, 0.7605], ["O", 0.1646, 0.0037, 0.655], ["O", 0.521, 0.9994, 0.6068], ["O", 0.6552, 0.3502, 0.9663], ["O", 0.3694, 0.5289, 0.8249], ["O", 0.9766, 0.2926, 0.6908], ["O", 0.2233, 0.9829, 0.8173], ["Ca", 0.5794, 0.0981, 0.7821], ["Si", 0.325, 0.7618, 0.7184], ["O", 0.2387, 0.3064, 0.857], ["Si", 0.852, 0.4945, 0.6222], ["Si", 0.5589, 0.6785, 0.7335], ["O", 0.1691, 0.6927, 0.8975], ["O", 0.7468, 0.3338, 0.8313], ["O", 0.39, 0.9428, 0.9102], ["O", 0.4434, 0.2109, 0.7186]]}, "structure_after_r2scan": {"lattice_angstrom": [[9.228, 5.328, 0.0], [-9.228, 5.328, 0.0], [0.0, 0.0, 47.752]], "sites_fractional": [["Si", 0.0008, 0.4977, 0.5723], ["Si", 0.1674, 0.8334, 0.574], ["Si", 0.0017, 0.9974, 0.5737], ["Si", 0.1702, 0.3376, 0.5724], ["Si", 0.3367, 0.668, 0.572], ["Si", 0.3313, 0.1632, 0.5744], ["Si", 0.4992, 0.4997, 0.5741], ["Si", 0.6672, 0.8334, 0.5739], ["Si", 0.5012, 0.9992, 0.5731], ["Si", 0.6716, 0.3347, 0.5744], ["Si", 0.8371, 0.6619, 0.5749], ["Si", 0.8304, 0.1619, 0.5747], ["C", 0.1679, 0.667, 0.5611], ["C", 0.3347, 0.9991, 0.5607], ["C", 0.1673, 0.1676, 0.5609], ["C", 0.3365, 0.5012, 0.5589], ["C", 0.5021, 0.8338, 0.5598], ["C", 0.5009, 0.332, 0.5627], ["C", 0.6695, 0.6659, 0.5627], ["C", 0.8353, 0.9988, 0.5612], ["C", 0.6677, 0.1672, 0.5608], ["C", 0.8348, 0.4988, 0.5596], ["C", 0.9996, 0.8301, 0.5607], ["C", 0.9983, 0.329, 0.5612], ["Si", 0.1667, 0.6672, 0.5211], ["Si", 0.3336, 0.9998, 0.5212], ["Si", 0.1667, 0.1669, 0.5213], ["Si", 0.3342, 0.5002, 0.5204], ["Si", 0.5004, 0.8334, 0.5208], ["Si", 0.4999, 0.3327, 0.5218], ["Si", 0.6674, 0.6667, 0.5218], ["Si", 0.8339, 1.0, 0.5214], ["Si", 0.6671, 0.1671, 0.5213], ["Si", 0.8334, 0.4999, 0.5208], ["Si", 0.9994, 0.8321, 0.5213], ["Si", 0.9988, 0.3316, 0.5212], ["C", 0.1667, 0.5, 0.5081], ["C", 0.3333, 0.8333, 0.5081], ["C", 0.1667, 1.0, 0.5081], ["C", 0.3333, 0.3333, 0.5081], ["C", 0.5, 0.6667, 0.5081], ["C", 0.5, 0.1667, 0.5081], ["C", 0.6667, 0.5, 0.5081], ["C", 0.8333, 0.8333, 0.5081], ["C", 0.6667, 1.0, 0.5081], ["C", 0.8333, 0.3333, 0.5081], ["C", 0.0, 0.6667, 0.5081], ["C", 0.0, 0.1667, 0.5081], ["Si", 0.1667, 0.5, 0.4684], ["Si", 0.3333, 0.8333, 0.4684], ["Si", 0.1667, 1.0, 0.4684], ["Si", 0.3333, 0.3333, 0.4684], ["Si", 0.5, 0.6667, 0.4684], ["Si", 0.5, 0.1667, 0.4684], ["Si", 0.6667, 0.5, 0.4684], ["Si", 0.8333, 0.8333, 0.4684], ["Si", 0.6667, 1.0, 0.4684], ["Si", 0.8333, 0.3333, 0.4684], ["Si", 0.0, 0.6667, 0.4684], ["Si", 0.0, 0.1667, 0.4684], ["C", 0.1667, 0.6667, 0.4552], ["C", 0.3333, 0.0, 0.4552], ["C", 0.1667, 0.1667, 0.4552], ["C", 0.3333, 0.5, 0.4552], ["C", 0.5, 0.8333, 0.4552], ["C", 0.5, 0.3333, 0.4552], ["C", 0.6667, 0.6667, 0.4552], ["C", 0.8333, 0.0, 0.4552], ["C", 0.6667, 0.1667, 0.4552], ["C", 0.8333, 0.5, 0.4552], ["C", 0.0, 0.8333, 0.4552], ["C", 0.0, 0.3333, 0.4552], ["Si", 0.1667, 0.6667, 0.4157], ["Si", 0.3333, 0.0, 0.4157], ["Si", 0.1667, 0.1667, 0.4157], ["Si", 0.3333, 0.5, 0.4157], ["Si", 0.5, 0.8333, 0.4157], ["Si", 0.5, 0.3333, 0.4157], ["Si", 0.6667, 0.6667, 0.4157], ["Si", 0.8333, 0.0, 0.4157], ["Si", 0.6667, 0.1667, 0.4157], ["Si", 0.8333, 0.5, 0.4157], ["Si", 0.0, 0.8333, 0.4157], ["Si", 0.0, 0.3333, 0.4157], ["C", 1.0, 0.5, 0.4026], ["C", 0.1667, 0.8333, 0.4026], ["C", 0.0, 0.0, 0.4026], ["C", 0.1667, 0.3333, 0.4026], ["C", 0.3333, 0.6667, 0.4026], ["C", 0.3333, 0.1667, 0.4026], ["C", 0.5, 0.5, 0.4026], ["C", 0.6667, 0.8333, 0.4026], ["C", 0.5, 1.0, 0.4026], ["C", 0.6667, 0.3333, 0.4026], ["C", 0.8333, 0.6667, 0.4026], ["C", 0.8333, 0.1667, 0.4026], ["Si", 1.0, 0.5, 0.363], ["Si", 0.1667, 0.8333, 0.363], ["Si", 0.0, 0.0, 0.363], ["Si", 0.1667, 0.3333, 0.363], ["Si", 0.3333, 0.6667, 0.363], ["Si", 0.3333, 0.1667, 0.363], ["Si", 0.5, 0.5, 0.363], ["Si", 0.6667, 0.8333, 0.363], ["Si", 0.5, 1.0, 0.363], ["Si", 0.6667, 0.3333, 0.363], ["Si", 0.8333, 0.6667, 0.363], ["Si", 0.8333, 0.1667, 0.363], ["C", 0.1667, 0.6667, 0.3498], ["C", 0.3333, 0.0, 0.3498], ["C", 0.1667, 0.1667, 0.3498], ["C", 0.3333, 0.5, 0.3498], ["C", 0.5, 0.8333, 0.3498], ["C", 0.5, 0.3333, 0.3498], ["C", 0.6667, 0.6667, 0.3498], ["C", 0.8333, 0.0, 0.3498], ["C", 0.6667, 0.1667, 0.3498], ["C", 0.8333, 0.5, 0.3498], ["C", 0.0, 0.8333, 0.3498], ["C", 0.0, 0.3333, 0.3498], ["H", 0.1667, 0.6667, 0.3274], ["H", 0.3333, 0.0, 0.3274], ["H", 0.1667, 0.1667, 0.3274], ["H", 0.3333, 0.5, 0.3274], ["H", 0.5, 0.8333, 0.3274], ["H", 0.5, 0.3333, 0.3274], ["H", 0.6667, 0.6667, 0.3274], ["H", 0.8333, 0.0, 0.3274], ["H", 0.6667, 0.1667, 0.3274], ["H", 0.8333, 0.5, 0.3274], ["H", 0.0, 0.8333, 0.3274], ["H", 0.0, 0.3333, 0.3274], ["Si", 0.0044, 0.5031, 0.9975], ["Si", 0.1623, 0.8296, 0.9976], ["Si", 0.0024, 0.0012, 0.0033], ["Si", 0.1657, 0.3324, 0.0008], ["Si", 0.3324, 0.6663, 0.9982], ["Si", 0.3335, 0.1682, 0.0036], ["Si", 0.4951, 0.4944, 0.9995], ["Si", 0.6616, 0.8398, 0.0007], ["Si", 0.4941, 0.0001, 0.0003], ["Si", 0.6669, 0.3375, 0.0008], ["Si", 0.8322, 0.6795, 0.998], ["Si", 0.8338, 0.1686, 0.0011], ["C", 0.167, 0.6672, 0.0126], ["C", 0.329, 0.9993, 0.0131], ["C", 0.1675, 0.1692, 0.0151], ["C", 0.332, 0.4982, 0.0127], ["C", 0.4963, 0.8355, 0.0134], ["C", 0.5004, 0.3338, 0.0147], ["C", 0.6614, 0.6685, 0.0112], ["C", 0.8336, 0.0012, 0.0139], ["C", 0.6657, 0.1685, 0.0127], ["C", 0.8353, 0.5079, 0.0106], ["C", 0.9982, 0.8334, 0.0136], ["C", 0.0001, 0.3347, 0.0127], ["Si", 0.1667, 0.6667, 0.0518], ["Si", 0.3321, 0.9987, 0.0527], ["Si", 0.167, 0.1675, 0.0539], ["Si", 0.3328, 0.4996, 0.0523], ["Si", 0.4986, 0.8333, 0.0525], ["Si", 0.5001, 0.3334, 0.0535], ["Si", 0.6656, 0.6667, 0.052], ["Si", 0.8331, 0.9999, 0.0531], ["Si", 0.6662, 0.1667, 0.0525], ["Si", 0.8347, 0.5027, 0.0516], ["Si", 0.9995, 0.832, 0.0527], ["Si", 0.0006, 0.3343, 0.0524], ["C", 0.1667, 0.5, 0.0658], ["C", 0.3333, 0.8333, 0.0658], ["C", 0.1667, 1.0, 0.0658], ["C", 0.3333, 0.3333, 0.0658], ["C", 0.5, 0.6667, 0.0658], ["C", 0.5, 0.1667, 0.0658], ["C", 0.6667, 0.5, 0.0658], ["C", 0.8333, 0.8333, 0.0658], ["C", 0.6667, 1.0, 0.0658], ["C", 0.8333, 0.3333, 0.0658], ["C", 0.0, 0.6667, 0.0658], ["C", 0.0, 0.1667, 0.0658], ["Si", 0.1667, 0.5, 0.1055], ["Si", 0.3333, 0.8333, 0.1055], ["Si", 0.1667, 1.0, 0.1055], ["Si", 0.3333, 0.3333, 0.1055], ["Si", 0.5, 0.6667, 0.1055], ["Si", 0.5, 0.1667, 0.1055], ["Si", 0.6667, 0.5, 0.1055], ["Si", 0.8333, 0.8333, 0.1055], ["Si", 0.6667, 1.0, 0.1055], ["Si", 0.8333, 0.3333, 0.1055], ["Si", 0.0, 0.6667, 0.1055], ["Si", 0.0, 0.1667, 0.1055], ["C", 0.1667, 0.6667, 0.1187], ["C", 0.3333, 0.0, 0.1187], ["C", 0.1667, 0.1667, 0.1187], ["C", 0.3333, 0.5, 0.1187], ["C", 0.5, 0.8333, 0.1187], ["C", 0.5, 0.3333, 0.1187], ["C", 0.6667, 0.6667, 0.1187], ["C", 0.8333, 0.0, 0.1187], ["C", 0.6667, 0.1667, 0.1187], ["C", 0.8333, 0.5, 0.1187], ["C", 0.0, 0.8333, 0.1187], ["C", 0.0, 0.3333, 0.1187], ["Si", 0.1667, 0.6667, 0.1582], ["Si", 0.3333, 0.0, 0.1582], ["Si", 0.1667, 0.1667, 0.1582], ["Si", 0.3333, 0.5, 0.1582], ["Si", 0.5, 0.8333, 0.1582], ["Si", 0.5, 0.3333, 0.1582], ["Si", 0.6667, 0.6667, 0.1582], ["Si", 0.8333, 0.0, 0.1582], ["Si", 0.6667, 0.1667, 0.1582], ["Si", 0.8333, 0.5, 0.1582], ["Si", 0.0, 0.8333, 0.1582], ["Si", 0.0, 0.3333, 0.1582], ["C", 1.0, 0.5, 0.1713], ["C", 0.1667, 0.8333, 0.1713], ["C", 0.0, 0.0, 0.1713], ["C", 0.1667, 0.3333, 0.1713], ["C", 0.3333, 0.6667, 0.1713], ["C", 0.3333, 0.1667, 0.1713], ["C", 0.5, 0.5, 0.1713], ["C", 0.6667, 0.8333, 0.1713], ["C", 0.5, 1.0, 0.1713], ["C", 0.6667, 0.3333, 0.1713], ["C", 0.8333, 0.6667, 0.1713], ["C", 0.8333, 0.1667, 0.1713], ["Si", 1.0, 0.5, 0.2109], ["Si", 0.1667, 0.8333, 0.2109], ["Si", 0.0, 0.0, 0.2109], ["Si", 0.1667, 0.3333, 0.2109], ["Si", 0.3333, 0.6667, 0.2109], ["Si", 0.3333, 0.1667, 0.2109], ["Si", 0.5, 0.5, 0.2109], ["Si", 0.6667, 0.8333, 0.2109], ["Si", 0.5, 1.0, 0.2109], ["Si", 0.6667, 0.3333, 0.2109], ["Si", 0.8333, 0.6667, 0.2109], ["Si", 0.8333, 0.1667, 0.2109], ["C", 0.1667, 0.6667, 0.2241], ["C", 0.3333, 0.0, 0.2241], ["C", 0.1667, 0.1667, 0.2241], ["C", 0.3333, 0.5, 0.2241], ["C", 0.5, 0.8333, 0.2241], ["C", 0.5, 0.3333, 0.2241], ["C", 0.6667, 0.6667, 0.2241], ["C", 0.8333, 0.0, 0.2241], ["C", 0.6667, 0.1667, 0.2241], ["C", 0.8333, 0.5, 0.2241], ["C", 0.0, 0.8333, 0.2241], ["C", 0.0, 0.3333, 0.2241], ["H", 0.1667, 0.6667, 0.2465], ["H", 0.3333, 0.0, 0.2465], ["H", 0.1667, 0.1667, 0.2465], ["H", 0.3333, 0.5, 0.2465], ["H", 0.5, 0.8333, 0.2465], ["H", 0.5, 0.3333, 0.2465], ["H", 0.6667, 0.6667, 0.2465], ["H", 0.8333, 0.0, 0.2465], ["H", 0.6667, 0.1667, 0.2465], ["H", 0.8333, 0.5, 0.2465], ["H", 0.0, 0.8333, 0.2465], ["H", 0.0, 0.3333, 0.2465], ["O", 0.6666, 0.8716, 0.9667], ["O", 0.6331, 0.3852, 0.6884], ["O", 0.9174, 0.574, 0.7829], ["Si", 0.4878, 0.2318, 0.6901], ["Ca", 0.4174, 0.6605, 0.7908], ["Si", 0.496, 0.042, 0.9335], ["O", 0.1289, 0.1338, 0.7008], ["O", 0.1314, 0.3257, 0.7369], ["Si", 0.7288, 0.9626, 0.7304], ["O", 0.9876, 0.4901, 0.6066], ["O", 0.3677, 0.1242, 0.7763], ["O", 0.4847, 0.0856, 0.8347], ["Ca", 0.9144, 0.0782, 0.783], ["Ca", 0.5201, 0.3645, 0.7555], ["O", 0.6219, 0.5509, 0.8775], ["O", 0.3403, 0.6548, 0.9654], ["O", 0.3435, 0.6592, 0.6061], ["Si", 0.8403, 0.2381, 0.8247], ["O", 0.1841, 0.5802, 0.7143], ["O", 0.3278, 0.1864, 0.9673], ["O", 0.538, 0.4226, 0.919], ["O", 0.8133, 0.492, 0.9058], ["O", 0.4777, 0.5034, 0.6086], ["O", 0.6497, 0.0525, 0.9253], ["Si", 0.3372, 0.5158, 0.6198], ["O", 0.921, 0.3262, 0.7952], ["O", 0.9548, 0.8375, 0.9153], ["Ca", 0.1948, 0.5013, 0.9349], ["Ca", 0.1384, 0.744, 0.7805], ["Ca", 0.2166, 0.022, 0.7347], ["O", 0.6992, 0.3553, 0.6086], ["O", 0.0187, 0.9887, 0.6077], ["O", 0.0902, 0.3505, 0.8943], ["Si", 0.8202, 0.8133, 0.9361], ["O", 0.1643, 0.3029, 0.9651], ["O", 0.8322, 0.1596, 0.9668], ["Si", 0.5081, 0.3252, 0.9496], ["Si", 0.5446, 0.9773, 0.682], ["Ca", 0.841, 0.3951, 0.6979], ["O", 0.196, 0.562, 0.77], ["O", 0.6647, 0.7103, 0.9223], ["O", 0.0318, 0.0182, 0.9691], ["Si", 0.6613, 0.435, 0.8932], ["Si", 0.1906, 0.1524, 0.668], ["Ca", 0.5191, 0.5068, 0.6695], ["O", 0.4843, 0.1856, 0.9296], ["O", 0.6947, 0.8002, 0.7223], ["O", 0.5097, 0.1047, 0.6757], ["O", 0.8337, 0.7204, 0.963], ["O", 0.3947, 0.5696, 0.9017], ["O", 0.9699, 0.2554, 0.8457], ["O", 0.6302, 0.9665, 0.6545], ["O", 0.3684, 0.2516, 0.6708], ["Si", 0.2251, 0.0768, 0.7951], ["Si", 0.0324, 0.2075, 0.7125], ["O", 0.3238, 0.5133, 0.6525], ["O", 0.1894, 0.3769, 0.606], ["Si", 0.3425, 0.9275, 0.8301], ["O", 0.1663, 0.1246, 0.9222], ["O", 0.8817, 0.4756, 0.6538], ["O", 0.0832, 0.9931, 0.7754], ["O", 0.8437, 0.6351, 0.6093], ["Si", 0.5441, 0.5768, 0.905], ["Si", 0.2512, 0.8399, 0.8907], ["O", 0.7477, 0.0748, 0.8145], ["Si", 0.7438, 0.0195, 0.9472], ["Si", 0.655, 0.9902, 0.6213], ["Si", 0.8629, 0.4126, 0.7739], ["Ca", 0.0539, 0.3723, 0.6478], ["O", 0.3057, 0.1372, 0.6084], ["O", 0.2255, 0.2205, 0.8075], ["O", 0.3037, 0.8284, 0.8581], ["O", 0.007, 0.0622, 0.8783], ["O", 0.6638, 0.8527, 0.6082], ["Si", 0.1624, 0.9926, 0.6213], ["Si", 0.166, 0.1561, 0.9548], ["O", 0.9457, 0.4173, 0.743], ["O", 0.4389, 0.731, 0.7382], ["O", 0.8044, 0.1368, 0.6096], ["O", 0.5836, 0.2827, 0.8763], ["O", 0.4813, 0.999, 0.9663], ["Si", 0.0666, 0.2343, 0.8712], ["O", 0.6928, 0.3095, 0.7672], ["O", 0.9062, 0.0706, 0.7302], ["O", 0.1482, 0.8237, 0.9646], ["O", 0.5539, 0.5982, 0.7647], ["O", 0.849, 0.9781, 0.9304], ["O", 0.1765, 0.9402, 0.8856], ["O", 0.4798, 0.329, 0.8303], ["O", 0.6594, 0.0264, 0.7078], ["Si", 0.0719, 0.9912, 0.9002], ["O", 0.4871, 0.456, 0.9658], ["O", 0.3711, 0.8462, 0.8045], ["O", 0.1674, 0.8522, 0.6084], ["O", 0.3989, 0.8273, 0.6904], ["O", 0.1099, 0.2066, 0.6493], ["Ca", 0.2472, 0.5536, 0.8683], ["O", 0.0124, 0.4949, 0.9641], ["Si", 0.5715, 0.2565, 0.8433], ["Si", 0.1219, 0.4739, 0.7422], ["Ca", 0.9895, 0.6453, 0.9348], ["O", 0.4872, 0.5268, 0.7128], ["O", 0.2535, 0.8335, 0.7367], ["Si", 0.3308, 0.3433, 0.831], ["O", 0.6891, 0.9753, 0.7619], ["O", 0.1644, 0.9959, 0.6552], ["O", 0.5185, 0.9968, 0.6073], ["O", 0.6473, 0.3398, 0.9668], ["O", 0.3577, 0.5029, 0.8257], ["O", 0.9705, 0.2785, 0.6914], ["O", 0.2124, 0.9571, 0.8192], ["Ca", 0.5689, 0.0712, 0.7834], ["Si", 0.3175, 0.7472, 0.7199], ["O", 0.233, 0.2879, 0.8593], ["Si", 0.8489, 0.492, 0.6222], ["Si", 0.5444, 0.6566, 0.7342], ["O", 0.1606, 0.6741, 0.9002], ["O", 0.7364, 0.3083, 0.8325], ["O", 0.3862, 0.9256, 0.9112], ["O", 0.4286, 0.1897, 0.7212]]}, "definitions": "The barrier for holes is the channel's valence edge less the insulator's, and that for electrons is the insulator's conduction edge less the channel's. By our own rule, the glass's valence edge passes over one filled level for every 20 anions, which in oxides usually puts it 0.2 to 0.7 eV under the highest, and with nitrogen can put it further. Its conduction edge passes over up to as many empty levels that are spread over fewer than ten atoms.", "run_times": ["r²SCAN and HSE06 on the channel's crystal (8 atoms): 8 s on 16 vCPUs (Intel Xeon).", "melt, quench and vibrations of the glass with PET-MAD, 6 runs (116 atoms): 2,373 to 3,043 s each on 4 vCPUs (AMD EPYC).", "r²SCAN relaxation of the glass in the DFT code, 6 runs (116 atoms): 282 to 1,093 s each on 16 vCPUs (AMD EPYC, Intel Xeon).", "levels of the glass in the DFT code, once with HSE06 and twice with dielectric-dependent PBE0, 6 runs (116 atoms): 269 to 482 s each on 16 vCPUs (AMD EPYC, Intel Xeon).", "melt and quench of the insulator on the channel with PET-MAD, 10 runs (288 atoms): 1,210 to 2,579 s each on 16 vCPUs (AMD EPYC).", "r²SCAN relaxation of the stack in the DFT code, 10 runs (384 atoms): 180 to 363 s each on 16 vCPUs (AMD EPYC, Intel Xeon)."]}